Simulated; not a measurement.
{"formula": "SrSn2Se4", "space_group": "Fdd2", "property": "relaxed structure and ground state", "method": {"name": "PBE", "program": "dft", "in_general": "The crystal is relaxed with density functional theory in a plane-wave PAW code, using PBE, a GGA functional, with spin. DFT starts from a learned potential's guess (PET-MAD or PET-OMat) where that lies near the starting structure, and from the starting structure too where the guess goes far. A few collinear magnetic orders are tried wherever a moment survives, and the relaxation keeps the starting symmetry unless such an order lowers it. All this is at 0 K, for perfectly ordered crystals, without zero-point energy, spin–orbit coupling, a Hubbard U or long-range dispersion forces."}, "values": {"volume_Å3_per_atom": 31.27, "density_g_per_cm3": 4.86, "formation_energy_eV_per_atom": -0.834, "band_gap_eV": 1.03, "least_direct_gap_eV": 1.05, "magnetic_order": "none"}, "structure": {"cell": {"a": 21.729, "b": 21.812, "c": 14.777}, "sites": [["Sr", "8a", 0, 0, 0], ["Sr", "8a", 0, 0, 0.4831], ["Sr", "16b", 0.008, 0.2447, 0.9913], ["Sn", "16b", 0.0665, 0.1247, 0.2077], ["Sn", "16b", 0.0828, 0.3735, 0.272], ["Sn", "16b", 0.1121, 0.3782, 0.7518], ["Sn", "16b", 0.1129, 0.1254, 0.7437], ["Se", "16b", 0.0267, 0.3757, 0.5973], ["Se", "16b", 0.0285, 0.1222, 0.8672], ["Se", "16b", 0.0279, 0.1273, 0.3726], ["Se", "16b", 0.0318, 0.3742, 0.0749], ["Se", "16b", 0.1135, 0.2223, 0.6449], ["Se", "16b", 0.1132, 0.0313, 0.6383], ["Se", "16b", 0.1235, 0.219, 0.1415], ["Se", "16b", 0.124, 0.0291, 0.1469]], "relaxed_in": "PBE", "starting_structure": "a measured one from the Crystallography Open Database", "before_relaxation": {"space_group": "Fdd2", "cell": {"a": 21.892, "b": 21.893, "c": 13.547}, "sites": [["Sr", "8a", 0, 0, 0], ["Sr", "8a", 0, 0, 0.4948], ["Sr", "16b", 0.0018, 0.2473, 0.9958], ["Sn", "16b", 0.0683, 0.1254, 0.2067], ["Sn", "16b", 0.0741, 0.3748, 0.2785], ["Sn", "16b", 0.1127, 0.3761, 0.7489], ["Sn", "16b", 0.114, 0.1246, 0.7488], ["Se", "16b", 0.0317, 0.3755, 0.6107], ["Se", "16b", 0.0337, 0.1231, 0.8794], ["Se", "16b", 0.0359, 0.127, 0.3844], ["Se", "16b", 0.0369, 0.3743, 0.0979], ["Se", "16b", 0.1205, 0.2153, 0.6332], ["Se", "16b", 0.121, 0.0355, 0.6299], ["Se", "16b", 0.1222, 0.2156, 0.1301], ["Se", "16b", 0.1227, 0.034, 0.1329]]}}, "measured": ["The calculation began from the structure of COD 4000406 (Assoud et al., Chemistry of Materials, 2004, doi:10.1021/cm0499242)."], "notes_on_the_results": {"notes": ["Relaxed SrSn₂Se₄: space group Fdd2, 56 atoms in the primitive cell, 31.27 Å³ per atom, 4.86 g/cm³", "Neighbours: Sr1 and Sr3 have 8 Se at 3.12 to 3.55 Å [distorted SrSe₈ triangular dodecahedron]. Sr2 has 8 Se at 3.14 to 3.43 Å. Sn1 and Sn4 have 4 Se at 2.57 to 2.60 Å [SnSe₄, with angles of 98 to 120°]. Sn2 has 4 Se at 2.80 to 3.12 Å [SnSe₄, with angles of 87 to 135°]. Sn3 has 5 Se (4 at 2.94 to 3.06 and 1 at 3.53 Å) [2 more Se at 3.65 to 3.75 Å]. Se1, Se4 and Se6 have 2 Sn (1 at 2.58 to 2.60 and 1 at 2.94 to 3.12 Å) and 2 Sr at 3.12 to 3.43 Å. Se2 has 2 Sn at 2.59 and 2.80 Å (105° apart) and 2 Sr at 3.27 and 3.37 Å. Se3 has 3 Sn (1 at 2.58, 1 at 3.06 and 1 at 3.53 Å) and 2 Sr at 3.28 and 3.39 Å. Se5 and Se8 have 2 Sn (1 at 2.57 to 2.59 and 1 at 2.92 to 2.99 Å) and 2 Sr at 3.27 to 3.55 Å. Se7 has 2 Sn at 2.59 and 2.89 Å (79° apart) and 2 Sr at 3.25 and 3.40 Å. The shortest Sn–Sn distance is 3.51 Å.", "DFT ends in this structure from the starting structure. From a learned potential's guess it ends instead in another form, with space group Fdd2 and 31.79 Å³ per atom, which is 7 meV per atom lower.", "Written out, that form is {\"group\": \"Fdd2\", \"cell\": {\"a\": 21.592, \"b\": 21.565, \"c\": 15.293}, \"sites\": [[\"Sr\", \"8a\", 0, 0, 0], [\"Sr\", \"8a\", 0, 0, 0.4746], [\"Sr\", \"16b\", 0.0046, 0.2461, 0.9915], [\"Sn\", \"16b\", 0.0592, 0.125, 0.192], [\"Sn\", \"16b\", 0.0779, 0.3758, 0.2762], [\"Sn\", \"16b\", 0.1024, 0.3752, 0.7782], [\"Sn\", \"16b\", 0.1152, 0.1252, 0.7535], [\"Se\", \"16b\", 0.035, 0.3748, 0.5905], [\"Se\", \"16b\", 0.0319, 0.1223, 0.8748], [\"Se\", \"16b\", 0.0183, 0.1266, 0.3501], [\"Se\", \"16b\", 0.0269, 0.3766, 0.0727], [\"Se\", \"16b\", 0.1122, 0.2215, 0.6533], [\"Se\", \"16b\", 0.1129, 0.0307, 0.6501], [\"Se\", \"16b\", 0.1216, 0.2195, 0.1382], [\"Se\", \"16b\", 0.1222, 0.0305, 0.1391]]}", "Neighbours in that form: Sr1 and Sr3 have 8 Se at 3.11 to 3.60 Å. Sr2 has 8 Se at 3.11 to 3.69 Å. Sn1 and Sn4 have 4 Se at 2.56 to 2.58 Å [SnSe₄ tetrahedron, angles 103 to 119°]. Sn2 has 4 Se (3 at 2.81 to 2.89 and 1 at 3.30 Å) [SnSe₄, with angles of 89 to 134°; 1 more Se at 3.81 Å]. Sn3 has 4 Se at 2.83 to 3.22 Å [SnSe₄, with angles of 86 to 135°; 3 more Se at 3.83 to 3.90 Å]. Se1 and Se4 have 2 Sn (1 at 2.56 and 1 at 3.22 to 3.30 Å) and 2 Sr at 3.11 to 3.13 Å. Se2, Se3 and Se7 have 2 Sn at 2.57 to 2.86 Å (80 to 102° apart) and 2 Sr at 3.26 to 3.53 Å. Se5 and Se8 have 2 Sn (1 at 2.58 and 1 at 2.89 to 2.93 Å) (79 to 80° apart) and 2 Sr at 3.23 to 3.60 Å. Se6 has 2 Sn at 2.58 and 2.86 Å (80° apart) and 2 Sr at 3.27 and 3.69 Å. The shortest Sn–Sn distance is 3.52 Å and Sr–Sn 3.96 Å.", "What follows is of the first structure, and not of that form.", "Formation energy: −0.834 eV per atom, from fcc Sr (space group Fm-3m), grey Sn (space group Fd-3m) and trigonal Se (space group P3_121).", "Magnetism: no moments survive from a start with parallel spins.", "Band gap (PBE): 1.03 eV, indirect, from a point near k = (0, 0.67, 0) to a point near k = (0, 0, 0.5). At their nearest, the two edges' k-points lie 0.29 Å⁻¹ apart. The least direct gap is 1.05 eV, at a point near k = (0, 0, 0.47). Here k is in the reciprocal axes of the conventional cell."]}, "run_times": {"this_calculation": ["The learned potential PET-MAD, first guess at the structure, which DFT may not use (56 atoms): 29 s on 4 vCPUs (AMD EPYC).", "PBE single point, 4 runs (56 atoms): from 30 s (2×2×2 k-mesh, spin-polarised) to 2.2 min (3×3×3 k-mesh) on 16 vCPUs, summing to 4.1 min.", "PBE relaxation, 4 runs (56 atoms, 2×2×2 k-mesh): from 18 s (2 steps) to 91 s (10 steps) on 16 vCPUs, summing to 3.3 min.", "PBE single point with band energies, 3 runs (56 atoms, 2×2×2 k-mesh): from 47 s (bands at 14 k-points) to 4.7 min (bands at 7 k-points) on 16 vCPUs, summing to 6.6 min.", "Together these used 3.8 vCPU-hours."]}}